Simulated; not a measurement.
{"formula": "HfCo4Cu", "space_group": "F-43m", "property": "optical response and colour of a metal", "method": {"name": "r²SCAN", "program": "dft", "known_error": "In our tests on 21 metals, its reflectance near 633 nm missed the measured one by 4 percentage points in the median, but by 19 to 28 in copper, TiN and AuAl₂, and in an earlier test by 38 in VN."}, "notes": ["The spectrum is that of independent particles, without local fields or spin–orbit coupling. The free electrons' damping isn't calculated, but taken as 0.1 eV. The transitions between bands are smeared by 0.1 eV, and their lifetimes, which would smooth peaks and dips, are left out.", "A reflectance is a flat surface's at normal incidence, and the colour is that of its mirror reflection in daylight. They and ε are means over polarisations. The film is free-standing and has that mean ε, and the sunlight is AM1.5G. The sphere is far smaller than the wavelength, and a value for a range is a mean over photon energy.", "These are the figures of the magnetic order that is given, and can change much with that order. The plasma energy and colour can be far off if the moments are false.", "The lowest plasmon is taken as the first energy at which ε₁ rises through zero with an ε₂ under 2, or under 5 if that zero is sharp. The strongest peak of energy loss can lie far higher. Over 8 eV ε₁ often grazes zero, so the plasmon can be many eV wide, and another zero could have counted. Its energy hasn't been tested against measurement.", "The remaining notes are on the crystal's structure and ground state.", "r²SCAN puts the magnetic metals Cr, Fe and Co too low in energy beside many of their compounds, so one that has been made can seem unstable, most of all where that element is among its competing phases.", "r²SCAN can give a metal moments that are too large, or that the real one lacks, and can choose the wrong order."], "values": {"unscreened_plasma_energy_of_free_electrons_eV": 4.22, "lowest_plasmon_eV": 9.99, "interband_onset_eV": null, "reflectance_percent": {"450 nm": 51, "550 nm": 58, "633 nm": 62, "650 nm": 64}, "permittivity_at_633_nm": {"ε1": -7.5, "ε2": 19}, "interband_ε2": {"0.5 eV": 57, "0.75 eV": 66, "1 eV": 71, "1.25 eV": 32, "1.5 eV": 38, "2 eV": 19, "3 eV": 16, "5 eV": 9.3}, "plasmonic_quality_−ε1/ε2_at_633_nm": 0.4, "colour_CIELAB": {"L*": 81, "a*": 1, "b*": 6, "C*": 6}, "sunlight_absorbed_by_an_opaque_piece_percent": 36, "daylight_through_a_10_nm_film_percent": 24, "absorption_of_a_small_sphere_in_water_um2_per_um3": {"400 to 700 nm": 15, "700 to 1350 nm": 3.6}, "mean_interband_ε2_from_800_to_2500_nm": 53}, "structure": {"cell": {"a": 6.709}, "sites": [["Hf", "4a", 0, 0, 0], ["Co", "16e", 0.625, 0.625, 0.625], ["Cu", "4c", 0.25, 0.25, 0.25]], "relaxed_in": "r²SCAN", "starting_structure": "a calculated one from the Alexandria database"}, "ground_state": {"method": "r²SCAN", "program": "dft", "energy_above_hull_meV_per_atom": 57, "magnetic_order": "ferromagnetic"}, "notes_on_the_results": {"notes": ["The mean ε₁ first rises through zero at 0.60 eV, but with an ε₂ of 61 that is too damped to count as a plasmon. The lowest zero that is sharp, or has little loss, is the plasmon at 9.99 eV.", "Up to 8 eV, the mean ε₂ of the transitions between bands has a local peak of 77 at 0.9 eV. It is already over 1 at 0.3 eV, the lowest energy that is looked at, so no onset is given. A clear window, in which it stays under 1 just above the plasmon, is looked for only where the plasmon lies under 5 eV.", "The absorption of a small sphere of it in water has no strong, clear peak between 0.5 and 5 eV, but rises to 55 μm² per μm³ by 5 eV. The sphere's plasmon needs ε₁ near −3.5 and a small ε₂."]}, "run_times": {"this_property": ["r²SCAN single point with independent-particle optics (6 atoms, 11×11×11 k-mesh, 110 bands, k·p interpolation between the k-points, spin-polarised): 2.8 min on 4 vCPUs (AMD EPYC)."]}}